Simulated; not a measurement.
{"formula": "Ba2AgGaSe5", "space_group": "Cmc2_1", "property": "electric field gradients and quadrupole couplings", "method": {"name": "r²SCAN+rVV10", "program": "dft", "known_error": "In our tests on 74 crystals, 83 quadrupole couplings of various elements lay typically 10% from the measured ones, and within 25% four times in five, though small ones can be far off."}, "notes": ["The gradients are for atoms at rest. Vzz is the tensor's principal value of largest size. A coupling is the size of eQVzz/h, for the isotope's tabulated quadrupole moment Q (Stone, IAEA, INDC(NDS)-0833, 2021). A site's number counts its element's sites in the structure's order.", "The remaining notes are on the crystal's structure and ground state.", "r²SCAN+rVV10 puts Cu's and Ag's filled d levels too high, so such a compound's gap is typically 0.6 to 1.1 eV too narrow, and can close."], "structure": {"cell": {"a": 4.258, "b": 21.344, "c": 10.996}, "sites": [["Ag", "4a", 0, 0.1852, 0], ["Ba", "4a", 0, 0.0534, 0.2197], ["Ba", "4a", 0, 0.1793, 0.5952], ["Ga", "4a", 0, 0.4049, 0.337], ["Se", "4a", 0, 0.0523, 0.9305], ["Se", "4a", 0, 0.293, 0.3465], ["Se", "4a", 0, 0.3302, 0.6643], ["Se", "4a", 0, 0.3648, 0.8766], ["Se", "4a", 0, 0.4398, 0.1323]], "relaxed_in": "r²SCAN+rVV10", "starting_structure": "a calculated one from the Alexandria database"}, "values": {"sites": {"Ag": {"Vzz_1e21_V_per_m2": 9.71, "asymmetry": 0.17}, "Ba1": {"Vzz_1e21_V_per_m2": 7.13, "asymmetry": 0.58, "isotope": "137Ba", "quadrupole_coupling_size_MHz": 40.7, "highest_NQR_line_MHz": 21.5}, "Ba2": {"Vzz_1e21_V_per_m2": -7.06, "asymmetry": 0.42, "isotope": "137Ba", "quadrupole_coupling_size_MHz": 40.3, "highest_NQR_line_MHz": 20.7}, "Ga": {"Vzz_1e21_V_per_m2": -5.89, "asymmetry": 0.15, "Vzz_axis": "at 34° to its shortest bond (to Se)", "isotope": "69Ga", "quadrupole_coupling_size_MHz": 24.4, "highest_NQR_line_MHz": 12.2}, "Se1": {"Vzz_1e21_V_per_m2": 25.1, "asymmetry": 0.62}, "Se2": {"Vzz_1e21_V_per_m2": 13.4, "asymmetry": 0.53}, "Se3": {"Vzz_1e21_V_per_m2": 50.4, "asymmetry": 0.34}, "Se4": {"Vzz_1e21_V_per_m2": 57.1, "asymmetry": 0.08}, "Se5": {"Vzz_1e21_V_per_m2": 21.6, "asymmetry": 0.56}}}, "ground_state": {"method": "r²SCAN+rVV10", "program": "dft", "energy_above_hull_meV_per_atom": 81, "magnetic_order": "none"}, "notes_on_the_results": {"notes": ["By Löwdin's projections, Ga's p orbital along the axis of Vzz holds 0.63 electrons, and the two across it 0.58 each on average. These counts move charge from anions to cations, so they compare only between sites with like neighbours, and to about 0.03 electron. In our tests an imbalance of under 0.2 electron followed the gradient poorly."]}, "run_times": {"this_property": ["r²SCAN+rVV10 single point with electric field gradients (18 atoms, 80 k-points): 25 s on 16 vCPUs (AMD EPYC).", "r²SCAN+rVV10 single point (18 atoms, 80 k-points): 37 s on 16 vCPUs (AMD EPYC).", "Together these used 17 vCPU-minutes."]}}